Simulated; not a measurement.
{"formula": "Hf4MoZn3", "space_group": "P4/mmm", "property": "optical response and colour of a metal", "method": {"name": "r²SCAN", "program": "dft", "known_error": "In our tests on 21 metals, its reflectance near 633 nm missed the measured one by 4 percentage points in the median, but by 19 to 28 in copper, TiN and AuAl₂, and in an earlier test by 38 in VN."}, "notes": ["The spectrum is that of independent particles, without local fields or spin–orbit coupling. The free electrons' damping isn't calculated, but taken as 0.1 eV. The transitions between bands are smeared by 0.1 eV, and their lifetimes, which would smooth peaks and dips, are left out.", "A reflectance is a flat surface's at normal incidence, and the colour is that of its mirror reflection in daylight. They and ε are means over polarisations. The film is free-standing and has that mean ε, and the sunlight is AM1.5G. The sphere is far smaller than the wavelength, and a value for a range is a mean over photon energy. The dip is the lowest clear local minimum from 390 to 750 nm, and its place is only rough.", "The lowest plasmon is taken as the first energy at which ε₁ rises through zero with an ε₂ under 2, or under 5 if that zero is sharp. The strongest peak of energy loss can lie far higher. Over 8 eV ε₁ often grazes zero, so the plasmon can be many eV wide, and another zero could have counted. Its energy hasn't been tested against measurement."], "values": {"unscreened_plasma_energy_of_free_electrons_eV": 3.52, "least_unscreened_plasma_energy_over_polarisations_eV": 2.54, "polarisation_of_plasmon_and_onset": "across c", "lowest_plasmon_eV": 16.39, "interband_onset_eV": null, "reflectance_percent": {"450 nm": 48, "550 nm": 52, "633 nm": 52, "650 nm": 52}, "permittivity_at_633_nm": {"ε1": 4.9, "ε2": 22}, "dip_in_reflectance": {"wavelength_nm": 440, "reflectance_percent": 48}, "interband_ε2": {"0.5 eV": 64, "0.75 eV": 36, "1 eV": 23, "1.25 eV": 28, "1.5 eV": 22, "2 eV": 21, "3 eV": 18, "5 eV": 8.4}, "colour_CIELAB": {"L*": 77, "a*": 0, "b*": 3, "C*": 3}, "sunlight_absorbed_by_an_opaque_piece_percent": 45, "daylight_through_a_10_nm_film_percent": 22, "width_of_hyperbolic_range_eV": 0.0, "absorption_of_a_small_sphere_in_water_um2_per_um3": {"400 to 700 nm": 12, "700 to 1350 nm": 5.4}, "mean_interband_ε2_from_800_to_2500_nm": 32}, "structure": {"cell": {"a": 3.337, "c": 12.901}, "sites": [["Hf", "2g", 0, 0, 0.1207], ["Hf", "2g", 0, 0, 0.3748], ["Mo", "1c", 0.5, 0.5, 0], ["Zn", "1d", 0.5, 0.5, 0.5], ["Zn", "2h", 0.5, 0.5, 0.2503]], "relaxed_in": "r²SCAN", "starting_structure": "a calculated one from the Alexandria database"}, "ground_state": {"method": "r²SCAN", "program": "dft", "energy_above_hull_meV_per_atom": 11, "magnetic_order": "none"}, "notes_on_the_results": {"notes": ["The free electrons' plasma energy is 3.52 eV (3.9 across c and 2.5 along c). The plasmon is given for light polarised across c, where the crystal conducts best. That polarisation's ε₁ first rises through zero at 1.03 eV, but with an ε₂ of 22 that is too damped to count as a plasmon. The lowest zero that is sharp, or has little loss, is the plasmon at 16.39 eV.", "For light polarised across c, the ε₂ of the transitions between bands is already over 1 at 0.3 eV, the lowest energy that is looked at, so no onset is given. A clear window, in which it stays under 1 just above the plasmon, is looked for only where the plasmon lies under 5 eV.", "At 633 nm, depending on the polarisation, it reflects 55% across c and 46% along c, a contrast of 9 points.", "The absorption of a small sphere of it in water has no strong, clear peak between 0.5 and 5 eV, but rises to 64 μm² per μm³ by 5 eV. The sphere's plasmon needs ε₁ near −3.5 and a small ε₂.", "From 0.3 eV, the lowest energy that is looked at, to 0.60 eV, ε₁ is negative for one polarisation and positive for another, and that is the widest of several such stretches. But to count as hyperbolic it has to be larger in size than ε₂ in both, and no such range is 0.05 eV wide. Within that stretch it comes nearest at 0.43 eV, where ε is −55 + 87i across c and 21 + 80i along c."]}, "run_times": {"this_property": ["r²SCAN single point with independent-particle optics (8 atoms, 400 k-points, 146 bands, k·p interpolation between the k-points): 97 s on 4 vCPUs (AMD EPYC)."]}}